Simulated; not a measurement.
{"formula": "Na3CeU3Se8", "space_group": "R-3m", "property": "magnetic ground state among collinear orders", "method": {"name": "r²SCAN+rVV10", "program": "dft", "known_error": "On compounds of Ce, Yb and the actinides in our tests, it told rightly whether a magnet has a net moment or is an antiferromagnet in 29 of 41, and gave moments to 30 of 43 that have no magnetic order. Its competing phases and elements may have used any of our builds. Put on one zero, their energies agreed within 0.13 meV per atom in nine of ten, but about one magnetic run in fifty ended in another state."}, "notes": ["The moments are spins alone, and a site's is that within a sphere whose radius is about 0.4 of its atom's shortest bond.", "A label such as Se1 counts that element's sites, in the structure's order.", "The values with spin–orbit coupling rest on a further run, with no atom moved and the spins started along c. All the others leave it out. A small change in Ce's spin doesn't show that the coupling matters little.", "The polarisation is averaged over about 0.1 eV.", "r²SCAN leaves the 4f electron of trivalent Ce at the Fermi level, which can make an insulator a metal. A partly filled 4f shell has several states in r²SCAN, and a calculation can end in one that is up to 0.1 eV per atom above the lowest.", "A partly filled 5f shell has several states in r²SCAN, and a calculation can end in one that is up to 0.1 eV per atom above the lowest, with another gap and another ranking of the magnetic orders.", "The moments on uranium are the spins alone, without the orbital moment, which opposes the spin and is usually as large or larger. The real moments on uranium, and their order, may be quite different, or they may vanish.", "r²SCAN+rVV10 can give a metal moments that are too large, or that the real one lacks, and can choose the wrong order.", "The moment on Ce is the spin alone, without the orbital moment, which opposes the spin and is usually larger."], "caution": "Some of these results are doubtful; see the notes after them.", "values": {"magnetic_order": "ferromagnetic", "kind_of_order_is_decided_in_this_method": false, "net_moment_μB_per_formula_unit": 9.0, "magnetisation_T": 0.25, "site_moments_μB": {"Ce": 0.98, "U": 2.44, "Se1": -0.05, "Se2": -0.04}, "spin_polarisation_at_fermi_level_percent": 100, "whole_band_gap_of_the_insulating_spin_eV": 2.58, "with_spin_orbit": {"sizes_of_spin_moments_μB": {"Ce": 0.91, "U": 2.33}, "net_spin_moment_μB_per_formula_unit": 8.64}, "without_it_on_the_same_k_points": {"sizes_of_spin_moments_μB": {"Ce": 0.92, "U": 2.47}, "net_spin_moment_μB_per_formula_unit": 9.0}, "list_of_orders": [{"order": "spins opposed in none of the U–U pairs at 4.19 Å, all at 7.29 Å and none of the Ce–U pairs at 4.19 Å", "energy_meV_per_magnetic_atom": -18.7}, {"order": "spins opposed in 2/3 of the U–U pairs at 4.19 Å, 2/3 at 7.29 Å and 1/3 of the Ce–U pairs at 4.19 Å", "energy_meV_per_magnetic_atom": -3.7}, {"order": "parallel spins", "energy_meV_per_magnetic_atom": 0}]}, "structure": {"cell": {"a": 8.426, "c": 20.49}, "sites": [["Na", "9d", 0.5, 0, 0.5], ["Ce", "3a", 0, 0, 0], ["U", "9e", 0.5, 0, 0], ["Se", "6c", 0, 0, 0.2537], ["Se", "18h", 0.1636, 0.8364, 0.5879]], "relaxed_in": "r²SCAN+rVV10", "starting_structure": "a calculated one from the Alexandria database"}, "ground_state": {"method": "r²SCAN+rVV10", "program": "dft", "energy_above_hull_meV_per_atom": 34}, "notes_on_the_results": {"notes": ["By their coarse meshes of k-points, the list's energies can be several meV off.", "The magnetic order is undecided, since the lowest states are too close to rank with confidence. One of them has a net moment of 3.6 μB per formula unit, and the values are for another.", "This is the lowest state found from 13 collinear starts. The list's distances and energies, per Ce or U atom, are from rougher runs with fewer k-points, on the structure relaxed from parallel spins. With the two compared states relaxed and with the full k-points, the best other state lies 0.7 meV per Ce or U atom higher. The list leaves out further states, from +21 up.", "It is a half-metal, with its gap in the minority spin. r²SCAN puts the filled 5f levels of uranium too high and the empty ones too low, which can close a gap, and then makes its magnetic order and spin polarisation unreliable."]}}